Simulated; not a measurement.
{"formula": "InAl2CrS6", "space_group": "C2/c", "property": "refractive index and optical absorption", "method": {"name": "r²SCAN by independent particles, moved to HSE06's gap, without excitons, local fields, phonons or spin–orbit coupling", "program": "dft", "known_error": "We have no test on magnets, and in our tests on 54 other crystals with direct gaps over 1.2 eV, it missed the refractive index measured below the gap by 3% on average."}, "notes": ["In a magnet one shift for all transitions is crude, and those within an ion's own shell, which colour many such crystals, are missing.", "Spin–orbit coupling, which is left out, may change the gap and this spectrum.", "HSE06 can open a false gap in a magnetic chalcogenide, pnictide or intermetallic compound of V, Cr, Fe, Co or Ni that is really a metal, or make a real gap far too wide: in one of our tests three times the measured one.", "The onsets share the error of HSE06's gap. In our tests on 44 magnetic insulators of 3d metals, HSE06 missed the measured gap, mostly an edge of absorption, by 0.7 eV on average, and was usually too wide.", "Coordinates of k are in the reciprocal axes of the conventional cell.", "The remaining notes are on the crystal's structure and ground state.", "r²SCAN can choose the wrong magnetic order, or give one to a crystal that really has none."], "caution": "The crystal's structure or ground state is in some doubt; see the notes after the results.", "values": {"refractive_index_at_long_wavelengths": 2.5, "electronic_permittivity": 6.27, "refractive_index_at_589_nm": 2.72, "refractive_index_at_589_nm_by_polarisation": {"nearly perpendicular to the bc plane": 2.68, "at 4° from c": 2.73, "along b": 2.74}, "birefringence_at_long_wavelengths": 0.053, "birefringence_at_589_nm": 0.053, "abbe_number": null, "onset_of_direct_absorption_at_1_per_μm_eV": 2.33, "onset_above_band_gap_eV": 0.23, "onset_of_direct_absorption_at_10_per_μm_eV": 2.97, "direct_absorption_at_589_nm_per_μm": 0, "efficiency_of_an_ideal_solar_cell_0.5_μm_thick_by_direct_absorption_percent": 14.0}, "structure": {"cell": {"a": 11.897, "b": 10.916, "c": 6.349, "beta": 101.59}, "sites": [["In", "4e", 0, 0.2294, 0.25], ["Al", "8f", 0.1922, 0.0933, 0.8007], ["Cr", "4e", 0, 0.5888, 0.25], ["S", "8f", 0.1096, 0.4198, 0.1169], ["S", "8f", 0.1253, 0.2649, 0.6251], ["S", "8f", 0.1334, 0.0753, 0.1112]], "relaxed_in": "r²SCAN", "starting_structure": "a calculated one from the Alexandria database"}, "ground_state": {"method": "r²SCAN", "program": "dft", "energy_above_hull_meV_per_atom": 45, "magnetic_order": "ferromagnetic", "kind_of_order_is_decided_in_this_method": false}, "notes_on_the_results": {"notes": ["Every transition is moved up by 0.73 eV, which makes the least direct gap 2.22 eV, as in HSE06. The band gap in HSE06 is 2.10 eV, and without phonons nothing is absorbed between the two.", "The transition across r²SCAN's least direct gap, at a point near k = (0.08, 0, −0.3), is weak: its Kane energy 2|p|²/m is 0.04 eV, as a mean over polarisations. The first transition at that point whose mean Kane energy is 1 eV or more lies 1.74 eV higher.", "Some polarisation reaches 1 per μm at 2.28 eV, and at 2.45 eV all of them do, a spread of 0.17 eV. The first polarisation lies along b and the last at 46° from a, 90° apart.", "Up to 9 eV, the mean ε₂, smoothed by 0.1 eV, has a peak of 7.4 at 8.3 eV.", "The mean index rises by 0.2219 from 656 to 486 nm, for an Abbe number of 7.8, which doesn't count, since the crystal absorbs at or near those wavelengths.", "Sunlight (AM1.5G) offers 12.4 mA/cm² above the band gap of 2.10 eV, of which a film 500 nm thick on a mirror, with no reflection at its front, absorbs 8.5 by direct transitions. With only the radiative loss of a perfect absorber with that gap, a film's efficiency would be 14.0%.", "The remaining notes are on the crystal's structure and ground state.", "The magnetic order is undecided, since the lowest states are too close to rank with confidence.", "The gap depends on the order: in r²SCAN and on the same k-points, another state, with opposed spins and no net moment, has a gap that is 0.07 eV wider.", "Without a U, the gap in r²SCAN of a compound with moments on an open d shell can be several times too narrow."]}, "run_times": {"this_property": ["HSE06 single point with band energies (20 atoms, 24 k-points, bands at 6 k-points, spin-polarised): 55 s on 16 vCPUs (AMD EPYC).", "r²SCAN single point with independent-particle optics (20 atoms, 96 k-points, 160 bands, k·p interpolation between the k-points, spin-polarised): 56 s on 16 vCPUs (AMD EPYC).", "r²SCAN single point with independent-particle optics (20 atoms, 96 k-points, 1 k-point for the optics, 39 empty bands, spin-polarised): 39 s on 16 vCPUs (AMD EPYC).", "Together these used 40 vCPU-minutes."]}}